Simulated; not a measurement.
{"formula": "Mg5IrPt4", "space_group": "P4/mmm", "property": "Mössbauer parameters", "of": {"nucleus": "193Ir"}, "method": {"name": "r²SCAN", "program": "dft", "known_error": "These runs use's own PAW data, which differ from the ground state's."}, "notes": ["Spin–orbit coupling is left out, which can move the gradients at and beside Ir and Pt. In our tests it moved some heavy elements' by next to nothing, and Bi's in Bi₂Se₃ by over half."], "structure": {"cell": {"a": 3.162, "c": 15.259}, "sites": [["Mg", "1a", 0, 0, 0], ["Mg", "2g", 0, 0, 0.2015], ["Mg", "2g", 0, 0, 0.4038], ["Ir", "1d", 0.5, 0.5, 0.5], ["Pt", "2h", 0.5, 0.5, 0.1004], ["Pt", "2h", 0.5, 0.5, 0.3012]], "relaxed_in": "r²SCAN", "starting_structure": "a calculated one from the Alexandria database"}, "values": {"sites": {"Ir": {"isomer_shift_mm_per_s": -0.41, "quadrupole_splitting_mm_per_s": 0.5, "Vzz_1e21_V_per_m2": 3.24, "asymmetry": 0, "Vzz_axis": "along c"}}}, "ground_state": {"method": "r²SCAN", "program": "dft", "energy_above_hull_meV_per_atom": 26, "magnetic_order": "none"}, "notes_on_the_results": {"notes": ["The parameters are for atoms at rest. Velocities are for the γ ray of 73 keV. The splitting has the sign of eQVzz, for the ground level's tabulated quadrupole moment Q of +751 mb (Stone, IAEA, INDC(NDS)-0833, 2021).", "By Löwdin's projections in the DFT code, Ir's d orbitals hold 8.63 electrons, and dxy + dx²−y² − (dxz + dyz)/2 − dz² is +0.01, with z along the axis of Vzz. These counts move charge from anions to cations, so they compare only between sites with like neighbours, and to about 0.03 electron. A positive imbalance makes Vzz more positive, but uneven p orbitals, which aren't counted, often outweigh it.", "The isomer shift is against Ir metal, from the density at the nucleus by a straight line that is fitted to the measured shifts of 7 sites. So few sites make the known error itself unsure, and five of them are complex ions, which we calculated in salts of our own choice."]}, "run_times": {"this_property": ["r²SCAN single point with electric field gradients (10 atoms, 2,592 k-points): 2.1 min on 4 vCPUs (Intel Xeon).", "r²SCAN single point with electric field gradients on a coarser k-mesh as a check (10 atoms, 1,176 k-points): 29 s on 4 vCPUs (Intel Xeon).", "r²SCAN single point (10 atoms, 576 k-points): 19 s on 4 vCPUs (AMD EPYC).", "Together these used 12 vCPU-minutes."]}}